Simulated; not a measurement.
{"formula": "SrGaO2Cl", "space_group": "C2/m", "property": "orbital make-up of the electronic states", "method": {"name": "r²SCAN, with Löwdin's projections of the states", "program": "our DFT code", "known_error": "In our tests on 61 crystals, our DFT code and VASP agreed within 0.05 eV on a centre and 1 point on a share nine times in ten, but another choice of orbitals often changes a share by 10 to 60% of itself, and typically moves a centre by 0.1 eV, or by 0.3 for an early metal's d and 0.7 for a metal's p."}, "notes": ["Our DFT code projects the states on free atoms' orbitals, made orthogonal by Löwdin's method, and our own script averages over energy, so counts and shares are approximate.", "A shell's centre is the mean energy of the middle 80% of its filled states, over all its element's atoms, and its marks are the means around their 10% and 90% points. Its count includes its share of the bonds, so a formally empty shell has one too.", "What a shell has below the lowest energy that is counted, as in the 2s bands of N, O and F, is left out, so its count can be short.", "Energies are from the valence-band top, and states are counted down to −12 eV, or −17 for Ga 4s. A shell may have gaps between its marks, so its centre is a mean and needn't be a level. Weight in a distant band can pull a mark far out, and the centre too.", "The shares of the highest filled and the lowest empty state are means over any states that are degenerate with them. Those within 0.3 eV can differ, since a flatter band nearby can outweigh that state.", "The empty d shell of Sr is projected on for the shares, and not for the counts.", "The d shell of Sr is wide enough to take in part of the neighbours' states, so its weight in the filled states can be too high.", "The remaining notes are on the crystal's structure and ground state.", "The gap in r²SCAN is typically 20 to 30% too narrow, by our tests."], "caution": "Some of these results are doubtful; see the notes after them.", "values": {"filled_shells": {"Ga 4s": {"electrons_per_atom": 0.5, "centre_eV": -4.93, "lower_mark_eV": -6.1, "upper_mark_eV": -3.2}, "Ga 4p": {"electrons_per_atom": 0.7, "centre_eV": -2.83, "lower_mark_eV": -4.2, "upper_mark_eV": -1.3}, "O 2p": {"electrons_per_atom": 5.1, "centre_eV": -1.73, "lower_mark_eV": -4.4, "upper_mark_eV": -0.3}, "Cl 3p": {"electrons_per_atom": 5.7, "centre_eV": -1.94, "lower_mark_eV": -2.7, "upper_mark_eV": -1.3}}, "shares_within_0.3_eV_of_the_valence_band_top_percent": {"O 2p": 93, "Sr 4d": 2, "Cl 3p": 1, "Ga 4p": 1, "the rest": 4}, "shares_within_0.3_eV_of_the_conduction_band_bottom_percent": {"Ga 4s": 26, "O 2p": 10, "Ga 4p": 2, "Cl 3p": 1, "Sr 4d": 1, "the rest": 61}, "shares_of_the_highest_filled_state_percent": {"O 2p": 95, "Sr 4d": 1, "the rest": 4}, "shares_of_the_lowest_empty_state_percent": {"Ga 4s": 24, "O 2p": 8, "Ga 4p": 1, "Sr 4d": 1, "the rest": 66}}, "structure": {"cell": {"a": 9.898, "b": 3.945, "c": 9.346, "beta": 102.5}, "sites": [["Sr", "4i", 0.1047, 0, 0.2875], ["Ga", "4i", 0.361, 0, 0.9983], ["O", "4i", 0.1859, 0, 0.0456], ["O", "4i", 0.4771, 0, 0.8541], ["Cl", "4i", 0.165, 0, 0.6223]], "relaxed_in": "r²SCAN", "starting_structure": "a calculated one from the Open Quantum Materials Database"}, "ground_state": {"method": "r²SCAN", "program": "our DFT code", "energy_above_hull_meV_per_atom": 24, "magnetic_order": "none"}, "notes_on_the_results": {"notes": ["The rest of the states lies in shells that aren't named, such as most elements' outer s, or in no orbital, as between the atoms. At the conduction-band bottom it is so large that the named shells are a poor description. Most metals' empty p shells aren't projected on, so their neighbours' counts and shares take in part of that weight."]}, "run_times": {"this_property": ["Our DFT code, r²SCAN single point with density of states, 2 runs (10 atoms, 147 k-points, 1,350-point k-mesh for the density of states): 30 to 33 s each on 16 vCPUs (Intel Xeon).", "Of these, the runs added for the analysis of the shells (methods run: r²SCAN) used 8.8 vCPU-minutes.", "Of these, the runs added for the analysis of the band edges (methods run: r²SCAN) used 8.0 vCPU-minutes.", "A calculation may also rest on runs that weren't added for it."]}}